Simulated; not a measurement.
{"formula": "Tl2SrO2", "space_group": "R-3m", "property": "one free layer's structure and bands, and the energy to peel it off the crystal", "method": {"name": "r²SCAN+rVV10, with HSE06 for the gap that is marked so", "program": "dft", "known_error": "In our tests its exfoliation energies lay within the wide scatter of measurements for three crystals and 35% under the one measurement for a fourth, the gaps of 11 monolayers were on average a fifth narrower than tunnelling spectra give on a substrate (which itself narrows them), and the ionisation energies of three dichalcogenides were within 0.15 eV of the usual values on a substrate, so that with the narrow gaps their affinities came out 0.4 to 0.6 eV too large, while wide-gap BN's ionisation energy was 1.5 eV too small. Those tests were all without HSE06."}, "notes": ["The layer's other figures leave out spin–orbit coupling.", "The layer was relaxed with about 14 Å of vacuum between its images, keeping its symmetry, and wasn't tested for distortions or unstable vibrations. Its cell is converged to about 0.3% by its stress, with any steps made between relaxations in fixed cells.", "The space group and the ground state are the bulk crystal's, as are the sizes of the errors in the later notes, though their warnings about the method hold for the layer too.", "The remaining notes are on the crystal's structure and ground state.", "The gap in r²SCAN+rVV10 is typically 20 to 30% too narrow, by our tests."], "caution": "Some of these results are doubtful; see the notes after them.", "structure": {"free_layer": {"layer_group_in_its_standard_setting": "p-3m1", "cell": {"a": 3.581, "b": 3.581, "gamma": 120.0}, "columns": ["element", "x", "y", "height_Å"], "atoms": [["Tl", 0.3333, 0.6667, -2.962], ["Tl", 0.6667, 0.3333, 2.962], ["Sr", 0.0, 0.0, 0.0], ["O", 0.6667, 0.3333, -1.426], ["O", 0.3333, 0.6667, 1.426]], "relaxed_in": "r²SCAN+rVV10"}, "bulk_crystal": {"cell": {"a": 3.597, "c": 27.438}, "sites": [["Tl", "6c", 0, 0, 0.2261], ["Sr", "3a", 0, 0, 0], ["O", "6c", 0, 0, 0.3851]], "relaxed_in": "r²SCAN+rVV10", "starting_structure": "a calculated one from the Alexandria database"}}, "values": {"exfoliation_energy_meV_per_Å2": 23.6, "exfoliation_energy_meV_per_atom": 53, "layer_band_gap_eV": 2.64, "layer_gap_is_direct": true, "layer_valence_top_at": "M", "layer_conduction_bottom_at": "M", "layer_band_gap_hse06_eV": 3.06, "layer_band_gap_with_spin_orbit_eV": 2.56, "layer_ionisation_energy_eV": 5.4, "layer_electron_affinity_eV": 2.75, "layer_magnetic_order": "none", "layer_thickness_between_outermost_nuclei_Å": 5.92, "layer_strain_when_freed_percent": -0.4, "layer_spacing_in_the_crystal_Å": 9.15, "shortest_contact_between_layers_Å": 3.87}, "ground_state": {"method": "r²SCAN+rVV10", "program": "dft", "energy_above_hull_meV_per_atom": 0, "magnetic_order": "none"}, "notes_on_the_results": {"notes": ["Where the edges lie is less sure than the gap, since other valleys may come close.", "In HSE06, by the DFT code, at the same positions and without spin–orbit coupling, the layer's gap is 3.06 eV, direct or nearly so. The crystal's gap in HSE06 is 2.42 eV.", "In the DFT code's r²SCAN+rVV10, the layer's gap is 2.56 eV with spin–orbit coupling and 2.64 eV without.", "The shortest contact between the crystal's layers is Tl–Tl, which may be partly a chemical bond, unlike those in the van der Waals crystals of our tests."]}, "run_times": {"this_property": ["r²SCAN+rVV10 single point, 7 runs (5 atoms): from 4 s (147 k-points) to 9 s (49 k-points, cell with vacuum) on 4 vCPUs, summing to 37 s.", "r²SCAN+rVV10 relaxation in a fixed cell, 3 runs (5 atoms, 49 k-points, cell with vacuum): from 7 s (5 steps) to 9 s (4 steps) on 4 vCPUs, summing to 25 s.", "r²SCAN+rVV10 single point with band energies, 4 runs (5 atoms, 49 k-points, cell with vacuum): from 4 s (bands at 10 k-points) to 10 s (bands at 39 k-points) on 4 vCPUs (AMD EPYC), summing to 29 s.", "HSE06 single point with band energies, 2 runs (5 atoms): 13 s (100 k-points, bands at 5 k-points) and 26 s (98 k-points, bands at 3 k-points, cell with vacuum) on 16 vCPUs (AMD EPYC).", "r²SCAN+rVV10+SOC single point with band energies (5 atoms, 36 k-points, bands at 8 k-points, cell with vacuum): 8 s on 4 vCPUs (AMD EPYC).", "Together these used 17 vCPU-minutes."]}}